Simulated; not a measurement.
{"formula": "C2H14N2Nd2O16S4", "space_group": "P2_1/c", "property": "Bader charges", "method": {"name": "r²SCAN+rVV10, with Bader's analysis of the density", "program": "our DFT code", "known_error": "In our tests on ten compounds of lanthanides with 4f in the core, our DFT code's charge on the lanthanide was 0.03 to 0.08 e higher than VASP's, and no other element's differed by more."}, "notes": ["Sites are numbered by element in the order of the structure's list, and are given only where an element's atoms differ by 0.05 e or more.", "A Bader charge is not an oxidation state: in a salt it's usually smaller, and in an alloy it also counts how the atoms share the space.", "Our own script averages the atoms' charges, and gives any maximum of the density on a bond between two like atoms of a non-metal or metalloid to those atoms.", "The remaining notes are on the crystal's structure and ground state.", "Nd is calculated as trivalent, with its 4f electrons held in the core, so their moment and levels are left out. Its PAW file is pslibrary's, regenerated with an added f projector that was set by agreement with VASP.", "The gap in r²SCAN+rVV10 is usually too narrow, but the 4f levels that are left out, above all Pr's and Tb's, can really lie inside a wide gap, and make the real one narrower still."], "values": {"mean_charges_e": {"N": -1.15, "H": 0.43, "Nd": 2.36, "C": 0.31, "S": 3.36, "O": -1.4}, "charges_of_unlike_sites_e": {"H1": 0.08, "H2": 0.51, "H3": 0.65, "H4": 0.08, "H5": 0.51, "H6": 0.65, "H7": 0.5, "S1": 4.09, "S2": 2.63, "O1": -1.42, "O2": -1.43, "O3": -1.29, "O4": -1.45, "O5": -1.44, "O6": -1.4, "O7": -1.39, "O8": -1.41}, "mean_basin_volumes_Å3": {"N": 12.6, "H": 3.2, "Nd": 15.9, "C": 8.0, "S": 8.4, "O": 15.8}}, "structure": {"cell": {"a": 9.023, "b": 6.913, "c": 13.046, "beta": 92.35}, "sites": [["N", "4e", 0.1348, 0.0446, 0.3964], ["H", "4e", 0.0643, 0.7002, 0.9761], ["H", "4e", 0.0584, 0.0451, 0.3348], ["H", "4e", 0.1003, 0.1214, 0.1498], ["H", "4e", 0.1541, 0.5211, 0.0533], ["H", "4e", 0.1627, 0.1885, 0.409], ["H", "4e", 0.1731, 0.0535, 0.0462], ["H", "4e", 0.2266, 0.532, 0.8755], ["Nd", "4e", 0.4337, 0.2261, 0.1783], ["C", "4e", 0.0743, 0.5449, 0.9894], ["S", "4e", 0.1806, 0.5548, 0.3185], ["S", "4e", 0.4576, 0.7096, 0.0828], ["O", "4e", 0.0506, 0.659, 0.2734], ["O", "4e", 0.1392, 0.0458, 0.9127], ["O", "4e", 0.1937, 0.1061, 0.1147], ["O", "4e", 0.2331, 0.0879, 0.7431], ["O", "4e", 0.3002, 0.6986, 0.3426], ["O", "4e", 0.4283, 0.2427, 0.4967], ["O", "4e", 0.4692, 0.0523, 0.3448], ["O", "4e", 0.4706, 0.6166, 0.6563]], "relaxed_in": "r²SCAN+rVV10", "starting_structure": "a measured one from the Crystallography Open Database"}, "ground_state": {"method": "r²SCAN+rVV10", "program": "our DFT code", "energy_above_hull_meV_per_atom": 68, "magnetic_order_without_4f_moments": "none"}, "run_times": {"this_property": ["Our DFT code, r²SCAN+rVV10 single point with Bader charges (80 atoms, 48 k-points): 74 s on 16 vCPUs (AMD EPYC)."]}}